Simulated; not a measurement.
{"formula": "K2CoWO2(PO4)2", "space_group": "P4_12_12", "property": "electronic permittivity and Born charges", "method": {"name": "HSE06 perturbation theory, with the ions held, on the structure from r²SCAN+U (U = 2.3 eV on Co and 3 eV on W), in its magnetic order and averaged over that order's domains", "program": "dft", "known_error": "In our tests of HSE06 on 15 magnetic insulators, beside four in which it gave no value or didn't finish, the electronic permittivity was typically 6% from the measured one, and no crystal's mean error was much over 10%, except in two compounds of Eu, whose values were 20 and 51% too high."}, "notes": ["The indices and the reflectance, at normal incidence, hold well below the gap and above the vibrations, and the polarisability is by Clausius and Mossotti's relation. A single permittivity is a mean over directions, and the single index and the reflectance follow from the mean electronic permittivity. The principal indices are listed lowest first, and the birefringence is their spread.", "Tensors have x along a and y in the plane of a and b, and a Born tensor is that of the atom at its site's listed position, with a row for each direction of the field. An element's sites are numbered in the structure's order.", "The structure's stability wasn't tested in HSE06.", "The values leave out spin–orbit coupling.", "The remaining notes are on the crystal's structure and ground state.", "In our tests on oxides, the gap in r²SCAN with a U missed measured ones by 0.5 eV on average, and was about as often too wide as too narrow.", "With spin–orbit coupling a gap in r²SCAN+U is usually too narrow, so it needn't be nearer the real one than the gap without.", "r²SCAN+U can choose the wrong magnetic order, or give one to a crystal that really has none."], "caution": "The crystal's structure or ground state is in some doubt; see the notes after the results.", "structure": {"cell": {"a": 9.219, "c": 10.757}, "sites": [["K", "8b", -0.0019, 0.2862, 0.2095], ["Co", "4a", 0.8635, 0.8635, 0], ["W", "4a", 0.3884, 0.3884, 0], ["P", "8b", 0.1708, 0.6763, 0.0038], ["O", "8b", 0.0021, 0.0446, 0.6312], ["O", "8b", 0.0085, 0.682, 0.9838], ["O", "8b", 0.0143, 0.2817, 0.7772], ["O", "8b", 0.2199, 0.7583, 0.1224], ["O", "8b", 0.2386, 0.2452, 0.6437]], "relaxed_in": "r²SCAN+U (U = 2.3 eV on Co and 3 eV on W)", "starting_structure": "a calculated one from the Materials Project"}, "values": {"electronic_permittivity": 2.86, "refractive_index": 1.69, "principal_refractive_indices": [1.679, 1.679, 1.719], "birefringence": 0.04, "reflectance_below_the_gap": 0.066, "electronic_polarisability_Å3_per_formula_unit": 20.9, "electronic_permittivity_tensor": [[2.82, 0, 0], [0, 2.82, 0], [0, 0, 2.95]], "born_charges_e": [{"site": "K", "mean": 1.23, "tensor": [[1.39, -0.13, -0.05], [-0.17, 1.2, -0.04], [-0.02, 0.01, 1.11]]}, {"site": "Co", "mean": 2.46, "tensor": [[2.24, -0.29, 0.32], [-0.29, 2.24, -0.32], [0.22, -0.22, 2.89]]}, {"site": "W", "mean": 6.26, "tensor": [[6.1, -0.69, 0.51], [-0.69, 6.1, -0.51], [0.42, -0.42, 6.59]]}, {"site": "P", "mean": 3.85, "tensor": [[3.59, -1.23, -0.51], [-0.64, 4.07, 0.77], [-0.05, 0.48, 3.88]]}, {"site": "O1", "mean": -1.72, "tensor": [[-1.77, 0.3, 1.05], [0.21, -0.99, -0.23], [1.31, -0.44, -2.4]]}, {"site": "O2", "mean": -1.71, "tensor": [[-2.43, 0.4, -0.08], [0.52, -1.41, -0.14], [-0.12, -0.11, -1.28]]}, {"site": "O3", "mean": -2.16, "tensor": [[-3.13, -1.66, -0.05], [-1.66, -2.34, -0.16], [-0.14, -0.15, -1.0]]}, {"site": "O4", "mean": -2.11, "tensor": [[-1.42, 0.55, 0.7], [0.28, -2.08, -1.58], [0.34, -1.36, -2.83]]}, {"site": "O5", "mean": -1.75, "tensor": [[-1.44, -0.12, -0.1], [-0.07, -1.6, -0.66], [0.21, -0.61, -2.21]]}]}, "ground_state": {"method": "r²SCAN+U", "program": "dft", "energy_above_hull_meV_per_atom": 0, "magnetic_order": "antiferromagnetic", "kind_of_order_is_decided_in_this_method": false}, "notes_on_the_results": {"notes": ["The remaining notes are on the crystal's structure and ground state.", "The magnetic order is undecided, since the lowest states are too close to rank with confidence.", "The ground state's band edges weren't searched for again with spin–orbit coupling, so its gap with that may be too wide."]}, "run_times": {"this_property": ["HSE06 single point (64 atoms, 4 k-points, spin-polarised): 39 min on 16 vCPUs (Intel Xeon).", "HSE06 DFPT permittivity and Born charges with their ground state (64 atoms, 4 k-points, further k-points of its own for the field's response, spin-polarised): 26 min on 32 vCPUs (Intel Xeon).", "Together these used 24 vCPU-hours."]}}